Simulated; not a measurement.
{"formula": "DyAs", "space_group": "Fm-3m", "property": "relaxed structure and ground state", "method": {"name": "SCAN", "program": "VASP 6.6.1", "in_general": "The crystal is relaxed with density functional theory in VASP, a plane-wave PAW code, using SCAN, a meta-GGA functional, with spin. DFT starts from a learned potential's guess (PET-MAD or PET-OMat) where that lies near the starting structure, and from the starting structure too where the guess goes far. A few collinear magnetic orders are tried wherever a moment survives, and the relaxation keeps the starting symmetry unless such an order lowers it. All this is at 0 K, for perfectly ordered crystals, without zero-point energy, spin–orbit coupling, a Hubbard U or long-range dispersion forces. VASP gives the energies, forces and stresses, and our own optimiser moves the atoms and the cell, with the stress corrected for the finite cutoff.", "caveats": ["Holding 4f in the core can leave false steps in formation energy against La and Lu, which keep it in the valence. We haven't measured them in SCAN. A frozen 4f shell overstates the lanthanides' contraction. In our r²SCAN tests against measured cells, insulators' volumes were typically 2% too large with Pr or Nd and 1 to 2% too small with Dy to Tm, against 0.5% too large with Y, La or Lu.", "Our PAW files hold the 4f electrons of Dy in the core, as those of a trivalent ion, so its 4f moments and levels are left out unless a method treats that shell by name."]}, "notes": ["Dy is calculated as trivalent, with its 4f electrons held in the core, so their moment and levels are left out.", "Holding 4f in the core can leave false steps in formation energy against La and Lu, which keep it in the valence. We haven't measured them in SCAN. A frozen 4f shell overstates the lanthanides' contraction. In our r²SCAN tests against measured cells, insulators' volumes were typically 2% too large with Pr or Nd and 1 to 2% too small with Dy to Tm, against 0.5% too large with Y, La or Lu."], "values": {"volume_Å3_per_atom": 24.08, "density_g_per_cm3": 8.19, "formation_energy_eV_per_atom": -1.721, "band_gap_eV": 0.0, "magnetic_order_without_4f_moments": "none"}, "structure": {"cell": {"a": 5.775}, "sites": [["Dy", "4a", 0, 0, 0], ["As", "4b", 0.5, 0.5, 0.5]], "relaxed_in": "SCAN", "starting_structure": "a measured one from the Crystallography Open Database", "before_relaxation": {"space_group": "Fm-3m", "cell": {"a": 5.78}, "sites": [["Dy", "4a", 0, 0, 0], ["As", "4b", 0.5, 0.5, 0.5]]}}, "measured": ["Measured at an unlisted temperature: a = 5.780 Å (Wyckoff, Crystal Structures, volume 1, 1963; COD 9008623). The relaxed volume is 0.3% smaller."], "notes_on_the_results": {"notes": ["Relaxed DyAs: space group Fm-3m, 2 atoms in the primitive cell, 24.08 Å³ per atom, 8.19 g/cm³", "Neighbours: Dy has 6 As at 2.89 Å [DyAs₆ octahedron]. As has 6 Dy at 2.89 Å.", "Formation energy: −1.721 eV per atom, from hcp Dy (space group P6_3/mmc, with weak ferromagnetic 5d moments in SCAN) and grey As (space group R-3m).", "Magnetism: no moments. No lower state came from starting with parallel spins. Dy's 4f moment is left out, since its 4f electrons are held in the core.", "Band gap (SCAN): none, so it is a metal. Its electrons could fill whole bands, but these overlap the next by at least 0.81 eV. The density of states at the Fermi level, averaged over about 0.1 eV, is 0.09 per eV per atom."]}, "run_times": {"this_calculation": ["VASP, SCAN single point, 3 runs (2 atoms, light settings): from 16 s (9×9×9 k-mesh) to 32 s (9×9×9 k-mesh, spin-polarised) on 4 vCPUs (Intel Xeon), summing to 68 s.", "The learned potential PET-OMat, finite-difference Hessian to precondition DFT's relaxation, 2 runs (2 atoms): 11 s each on 4 vCPUs.", "VASP, SCAN relaxation, 2 runs (2 atoms, 3 steps): 66 s (1,024 k-points) and 87 s (13×13×13 k-mesh) on 4 vCPUs (Intel Xeon).", "VASP, SCAN single point with band energies (2 atoms, 1,024 k-points, bands at 96 k-points): 53 s on 4 vCPUs (Intel Xeon).", "Together these used 20 vCPU-minutes."]}}